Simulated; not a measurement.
{"formula": "AuIn6Ge2", "space_group": "P-62m", "property": "plasma frequency and Fermi velocity", "method": {"name": "r²SCAN", "program": "The DFT code and BoltzTraP2 26.3.1", "known_error": "In our tests on 28 metals, its plasma frequencies missed the measured ones by 13% in the median and were mostly too high, most of all in the magnets Fe and FeSn, at 1.7 and 2.6 times the measured."}, "notes": ["BoltzTraP2 interpolated the bands from 3534 irreducible k-points. The sums over the Fermi surface are at 300 K, without spin–orbit coupling. The plasma frequency is Drude's, unscreened. All electrons are taken to have one mean free path λ, which isn't calculated. Correlations that make electrons heavier are left out."], "structure": {"cell": {"a": 7.556, "c": 4.29}, "sites": [["Au", "1a", 0, 0, 0], ["In", "3f", 0.3981, 0, 0], ["In", "3g", 0.741, 0, 0.5], ["Ge", "2d", "1/3", "2/3", 0.5]], "relaxed_in": "r²SCAN", "starting_structure": "a calculated one from the Alexandria database"}, "values": {"plasma_frequency_eV": 5.94, "rms_fermi_velocity_1e5_m_per_s": 9.06, "resistivity_times_mean_free_path_1e-16_ohm_m2": 13.6, "lowest_plasma_frequency_eV": 5.82, "highest_plasma_frequency_eV": 6.18, "resistivity_times_mean_free_path_along_best_axis_1e-16_ohm_m2": 12.8, "resistivity_times_mean_free_path_along_worst_axis_1e-16_ohm_m2": 14.0}, "ground_state": {"method": "r²SCAN", "program": "dft", "energy_above_hull_meV_per_atom": 112, "magnetic_order": "none"}, "notes_on_the_results": {"notes": ["The plasma frequency is 5.82 eV in the ab plane and 6.18 along c, with a root mean square of 5.94. On their own k-mesh, these sums have 0.39 states per eV and atom at the Fermi level.", "The resistivity times λ is 14.0 × 10⁻¹⁶ Ω m² in the ab plane and 12.8 along c, with a harmonic mean of 13.6."]}, "run_times": {"this_property": ["r²SCAN single point with band energies, 2 runs (9 atoms, 243 k-points): 17 s (bands at 42 k-points) and 41 s (bands at 96 k-points) on 4 vCPUs (Intel Xeon).", "r²SCAN single point with band energies, 10 runs (9 atoms, 243 k-points): from 18 s (bands at 528 k-points) to 3.0 min (bands at 1,767 k-points) on 16 vCPUs, summing to 12 min.", "BoltzTraP2, band interpolation and Boltzmann transport, 5 runs (9 atoms): from 11 s (8 bands, 42 irreducible k-points) to 23 s (8 bands, 1,342 irreducible k-points) on 4 vCPUs (Intel Xeon), summing to 77 s.", "BoltzTraP2, band interpolation and Boltzmann transport (9 atoms, 8 bands, 3,534 irreducible k-points): 1.7 min on 32 vCPUs (AMD EPYC).", "Together these used 4.2 vCPU-hours."]}}